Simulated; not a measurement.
{"formula": "LaZnAsN", "space_group": "P6_3mc", "property": "relaxed structure and formation energy", "method": {"name": "r²SCAN", "program": "dft", "known_error": "On compounds other than oxides and halides in our tests, it missed measured formation enthalpies by 0.06 eV per atom and volumes by 1.6% on average. Its competing phases and elements may have used any of our builds. Put on one zero, their energies agreed within 0.13 meV per atom in nine of ten, but about one magnetic run in fifty ended in another state."}, "notes": ["A learned potential took the relaxation's first steps, and DFT finished it. No distortion of lower symmetry was looked for, except any that an order of spins or orbitals brings, so the crystal may be unstable against one.", "The hull is built from a list of measured and predicted phases of these elements, in the same method. Most of those were relaxed by a learned potential and then loosely by DFT, which in a few left the potential's cell as it was.", "The states at the Fermi level are averaged over about 0.1 eV.", "Our list of phases has no other structure of this formula, so none was compared."], "caution": "Some of these results are doubtful; see the notes after them.", "structure": {"cell": {"a": 4.02, "c": 11.683}, "sites": [["La", "2b", "1/3", "2/3", 0], ["Zn", "2a", 0, 0, 0.2143], ["As", "2b", "1/3", "2/3", 0.2953], ["N", "2a", 0, 0, 0.049]], "relaxed_in": "r²SCAN", "before_relaxation": {"source": "a calculated one from the Alexandria database", "space_group": "P6_3mc", "cell": {"a": 4.022, "c": 11.942}, "sites": [["La", "2b", "1/3", "2/3", 0], ["Zn", "2a", 0, 0, 0.211], ["As", "2b", "1/3", "2/3", 0.2968], ["N", "2a", 0, 0, 0.0475]]}}, "values": {"formation_energy_eV_per_atom": -0.866, "energy_above_hull_meV_per_atom": 88, "cohesive_energy_eV_per_atom": 4.13, "band_gap_eV": 0.0, "states_at_fermi_level_per_eV_per_atom": 0.85, "unenhanced_sommerfeld_coefficient_mJ_per_K2_per_mol_of_atoms": 2.0, "density_g_per_cm3": 5.95, "volume_Å3_per_atom": 20.44, "magnetic_order": "ferromagnetic", "kind_of_order_is_decided_in_this_method": false, "net_moment_μB_per_formula_unit": 0.37, "dimensions_of_bonding": 3, "is_polar": true, "nearest_neighbours_Å": {"Zn–N": 1.93, "La–N": 2.39, "Zn–As": 2.51}, "neighbours": {"La": "3 N at 2.39 Å, 4 As (3 at 3.33 and 1 at 3.45 Å), 3 Zn at 3.41 Å and 6 La at 4.02 Å", "Zn": "1 N at 1.93 Å and 3 As at 2.51 Å [ZnNAs₃ tetrahedron]", "As": "3 Zn at 2.51 Å and 4 La (3 at 3.33 and 1 at 3.45 Å)", "N": "1 Zn at 1.93 Å and 3 La at 2.39 Å"}, "lowest_mixture_of_other_formulas": [{"formula": "La2Zn2N3", "space_group": "C2/m", "share_of_atoms": 0.35, "formation_energy_eV_per_atom": -0.95, "structure_is_from": "Alexandria"}, {"formula": "LaZn3As3", "space_group": "R-3", "share_of_atoms": 0.35, "formation_energy_eV_per_atom": -0.723, "structure_is_by_analogy": true}, {"formula": "LaAs", "space_group": "Fm-3m", "share_of_atoms": 0.2, "formation_energy_eV_per_atom": -1.838, "structure_is_from": "the Materials Project"}, {"formula": "N2", "space_group": "Pa-3", "share_of_atoms": 0.1, "formation_energy_eV_per_atom": -0.016, "structure_is_from": "the Materials Project"}], "energy_above_that_mixture_meV_per_atom": 88}, "notes_on_the_results": {"notes": ["Through its 4 As and 3 N, La shares edges with 6 La and 6 Zn, and corners with 6 La and 3 Zn. Through its 3 As and 1 N, Zn shares edges with 6 La, and corners with 3 La and 6 Zn (Zn–As–Zn 107°).", "The formation energy is relative to double hcp La, hcp Zn, black As (not its usual form) and N₂ molecules.", "The LaZn₃As₃ in the mixture lies 3 meV per atom below a measured form, which is in space group Pnma (COD 4326722).", "The magnetic order is undecided, since the lowest states are too close to rank with confidence. DFT often gives a metal weak moments that the real one lacks, so this one's may not be real."]}, "run_times": {"relaxation_and_ground_state": ["The learned potential PET-MAD, first guess at the structure, which DFT may not use (8 atoms): 12 s on 4 vCPUs (AMD EPYC).", "r²SCAN single point, 11 runs (8 atoms): from 14 s (243 k-points, light settings) to 76 s (243 k-points, spin-polarised, light settings) on 4 vCPUs (Intel Xeon), summing to 6.5 min.", "r²SCAN single point, 6 runs (spin-polarised): from 13 s (16 atoms, 162 k-points, light settings) to 91 s (32 atoms, 144 k-points, light settings) on 16 vCPUs (Intel Xeon), summing to 3.4 min.", "r²SCAN relaxation, 2 runs (spin-polarised): 14 s (8 atoms, 324 k-points, 6 steps) and 59 s (16 atoms, 432 k-points, 5 steps) on 16 vCPUs (Intel Xeon).", "r²SCAN relaxation (8 atoms, 324 k-points, 5 steps): 18 s on 4 vCPUs (Intel Xeon).", "r²SCAN single point with band energies (8 atoms, 864 k-points, bands at 128 k-points, spin-polarised): 12 s on 16 vCPUs (AMD EPYC).", "Together these used 1.7 vCPU-hours."]}}